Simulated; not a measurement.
{"material": "amorphous SiO₂/largely crystalline HfO₂ with an oxide layer of 75% Mg and 25% Ta", "family": "dipole layers between amorphous silica and largely crystalline hafnia", "design": {"dopant": "Mg", "codopant": "Ta", "share": 25}, "added_cations_1e14_per_cm2": {"Mg": 5.44, "Ta": 1.81}, "method": "Learned potentials made this structure. NEP89 quenched the two films, and PET-MAD relaxed them, and then, with every mass set to 25 u, melted the middle of the stack at 5000 K, held it at 3200 K for 4.5 ps, cooled it to 1400 K in 9 ps and then to 100 K, and relaxed it. r²SCAN at 500 eV (PAW, Γ point, dipole correction) then relaxed it for up to 12 steps, towards 0.12 eV/Å. Atoms tagged 0 stayed where the potentials put them, and those tagged 2 moved as one body. The undoped stacks' and crystalline oxides' values were calculated beforehand in the DFT code, with the same PAW files. A threshold shift is the vacuum step of a blank, which is the same stack with a layer of HfO₂, less this stack's.", "check_against_measurements": "This method missed its check: for six elements, differences between mean shifts were 0.32 V off, where 0.25 was allowed and predicting no change gives 0.44. That supports a large change's direction, and not its size. The other quantities are unchecked.", "limits": "There is no silicon channel, gate metal or fixed charge, and the layer was put at the interface by hand. The potentials have no explicit long-range electrostatics. PET-MAD's energies favour large dipoles more than r²SCAN's do, so it probably exaggerates differences between layers. The slab's free faces can set its gap. The melt's height is fixed by an assumed volume for each oxide, which the added thickness mostly repeats.", "note": "This is one small glass. Its step scatters from glass to glass by 0.6 to 1.2 V, depending on the layer, so only the mean of many is a prediction. A state's shares are as the DFT code divides it among the atoms, and another division would give other shares.", "zero_of_the_shifts": "The blank only adds HfO₂ to HfO₂, which should shift nothing, yet its vacuum step lies 0.26 ± 0.05 V from that of the stack with no layer, for an unknown cause. So the zero of these shifts is unsure by about that much, and those from the blank were mostly more negative than the measured ones.", "threshold_shift_of_all_cells_V": {"mean": -0.267, "standard_error": 0.081, "cells": 128, "mean_from_the_stack_with_no_layer": -0.003}, "r2SCAN": {"vacuum_step_hafnia_less_silica_eV": -0.602, "slab_gap_eV": 4.533, "highest_filled_state_shares": {"O": 0.95, "Si": 0.02, "Hf": 0.02, "Mg": 0.01, "Ta": 0.0}, "lowest_empty_state_shares": {"O": 0.39, "Si": 0.0, "Hf": 0.59, "Mg": 0.0, "Ta": 0.03}, "threshold_shift_V": -0.405, "largest_force_left_eV_per_angstrom": 0.12, "dopants": {"Mg": {"effective_coordination_number": 4.22, "oxygen_bond_angstrom": 2.011, "share_of_its_oxygens_on_Si": 0.71, "share_of_its_oxygens_on_Hf": 0.29}, "Ta": {"effective_coordination_number": 4.61, "oxygen_bond_angstrom": 1.908, "share_of_its_oxygens_on_Si": 0.0, "share_of_its_oxygens_on_Hf": 0.8}}, "Si_O_Si_bridges": 39, "oxygens_on_one_Si": 17, "O_O_bonds": 0}, "structure_from_the_learned_potentials": {"cell_angstrom": [10.5, 10.5, 28.0], "elements": "O Si O Si O O O O O O Si O Si O O O O Si O Si O O O Si O O Si O O O O Si Si Si O O Si O Si O O O O O O O Si Si Si O Si O Si Si O Si O O O O Si O Si Si O O O O O O Si O O Hf O O Hf Hf Hf Hf O Hf O O Hf O Hf Hf Hf Hf O Hf O O O Hf O O Hf Hf O O O O O O O O O O O Hf Hf O O O O O Hf O Hf Hf O Hf Hf O O O Hf O O O O O O O Hf O O O O O O O O Mg O O O Mg O Ta O O Mg Mg Mg O Ta Mg O O O", "tags": "0111001110100100101001000110011000001110001100011101000001111011111110112112122221121222211112211221122221221212112122212112111222211211111212111111111111111111111", "positions_angstrom": [[3.092, 1.121, 7.441], [9.94, 0.11, 12.436], [5.463, 6.116, 9.24], [8.681, 9.074, 10.49], [2.183, 6.984, 5.649], [3.866, 6.94, 7.69], [1.625, 2.108, 9.538], [9.892, 8.174, 9.803], [3.018, 0.449, 11.766], [9.058, 6.115, 8.359], [3.445, 9.979, 10.501], [5.565, 9.463, 7.282], [1.804, 0.98, 8.406], [0.076, 5.632, 10.247], [3.583, 2.873, 5.626], [0.832, 9.074, 6.288], [6.285, 0.559, 12.191], [8.568, 6.41, 6.848], [2.293, 10.126, 9.318], [7.041, 9.083, 7.844], [3.903, 4.361, 7.924], [8.231, 8.654, 11.971], [1.005, 6.893, 7.961], [4.42, 4.039, 6.409], [9.868, 6.897, 5.959], [5.535, 8.625, 12.95], [9.154, 5.065, 11.063], [9.535, 0.22, 5.28], [8.294, 2.97, 7.909], [1.668, 3.894, 11.478], [7.113, 1.603, 9.869], [8.001, 0.454, 5.812], [0.483, 0.132, 6.014], [3.167, 1.306, 5.835], [6.786, 10.088, 5.075], [8.024, 4.979, 6.226], [4.58, 7.595, 12.191], [4.872, 2.458, 11.203], [6.35, 5.643, 10.486], [7.524, 7.674, 7.09], [7.779, 2.079, 5.634], [0.487, 0.898, 7.461], [7.417, 9.009, 9.435], [9.723, 3.68, 14.875], [7.997, 10.326, 7.342], [5.934, 3.531, 6.616], [3.774, 6.914, 6.046], [7.725, 3.025, 9.468], [1.699, 5.459, 11.174], [8.791, 0.436, 13.562], [7.532, 3.424, 6.558], [4.87, 0.123, 9.962], [3.947, 5.738, 8.797], [5.308, 9.598, 5.685], [4.627, 8.132, 5.334], [0.841, 7.464, 6.437], [4.285, 0.281, 5.268], [9.068, 3.525, 10.395], [9.443, 0.015, 10.846], [0.31, 1.514, 12.536], [8.998, 4.914, 14.25], [4.343, 5.45, 5.581], [10.313, 6.824, 9.068], [5.784, 1.216, 10.786], [5.513, 6.283, 11.704], [1.277, 6.512, 12.238], [3.778, 8.433, 10.99], [2.835, 5.74, 10.0], [9.346, 4.933, 12.615], [1.712, 0.873, 5.203], [8.58, 7.346, 15.819], [6.636, 4.106, 9.967], [3.86, 3.046, 20.919], [8.909, 6.621, 18.697], [2.962, 2.638, 16.918], [9.06, 8.292, 22.873], [3.13, 6.523, 15.118], [10.357, 3.041, 22.501], [2.446, 8.293, 21.4], [5.109, 3.041, 22.503], [6.58, 10.041, 21.111], [6.477, 1.382, 16.87], [3.562, 6.981, 13.255], [9.109, 6.54, 20.916], [8.954, 10.012, 18.484], [9.06, 1.294, 22.873], [10.357, 6.54, 22.501], [10.358, 10.04, 22.502], [7.694, 1.291, 21.398], [8.873, 2.96, 18.727], [2.492, 8.314, 19.241], [1.458, 1.094, 17.302], [0.064, 2.294, 18.06], [9.109, 10.04, 20.916], [3.811, 8.294, 22.877], [6.431, 4.632, 16.299], [9.52, 6.457, 14.74], [3.81, 4.798, 22.877], [2.444, 4.794, 21.402], [4.008, 6.393, 18.776], [2.835, 4.754, 19.346], [1.001, 4.791, 22.924], [3.81, 1.294, 22.876], [9.06, 4.793, 22.874], [1.332, 6.543, 21.112], [9.485, 8.12, 16.953], [9.111, 3.042, 20.915], [6.254, 8.29, 22.921], [3.37, 2.323, 13.778], [6.582, 3.041, 21.112], [5.914, 0.179, 14.945], [5.108, 10.04, 22.502], [1.246, 8.018, 17.418], [0.307, 6.583, 18.453], [6.253, 1.291, 22.924], [7.808, 6.276, 16.854], [1.331, 3.042, 21.114], [1.332, 10.043, 21.113], [7.695, 4.791, 21.398], [8.073, 1.234, 19.293], [2.444, 1.293, 21.402], [7.166, 9.59, 13.478], [0.421, 9.947, 18.075], [7.694, 8.292, 21.398], [3.982, 9.71, 18.87], [2.846, 6.689, 17.214], [4.671, 5.071, 15.308], [3.86, 10.042, 20.918], [5.108, 6.54, 22.502], [6.581, 6.541, 21.111], [3.86, 6.544, 20.917], [7.663, 3.156, 17.116], [5.069, 8.09, 18.912], [1.002, 8.292, 22.925], [8.166, 0.294, 16.891], [2.797, 1.254, 19.15], [3.907, 3.061, 18.784], [5.138, 4.862, 18.032], [8.191, 4.814, 19.255], [1.002, 1.291, 22.925], [2.23, 4.694, 14.954], [6.253, 4.79, 22.923], [1.462, 7.719, 15.38], [1.002, 1.064, 15.404], [8.059, 8.36, 19.242], [9.958, 1.868, 14.528], [7.415, 4.913, 14.566], [5.537, 2.06, 18.518], [7.713, 8.342, 14.949], [0.299, 2.536, 10.876], [5.288, 10.289, 17.388], [3.555, 3.426, 15.241], [2.86, 9.778, 17.042], [7.933, 6.052, 10.721], [4.586, 0.857, 13.206], [0.558, 7.649, 13.611], [2.99, 2.432, 11.132], [5.476, 2.808, 15.76], [4.438, 9.602, 15.724], [1.831, 0.468, 13.573], [0.464, 9.492, 12.973], [4.696, 7.817, 15.674], [3.383, 10.123, 14.321]]}, "structure_after_r2SCAN": {"cell_angstrom": [10.5, 10.5, 28.0], "elements": "O Si O Si O O O O O O Si O Si O O O O Si O Si O O O Si O O Si O O O O Si Si Si O O Si O Si O O O O O O O Si Si Si O Si O Si Si O Si O O O O Si O Si Si O O O O O O Si O O Hf O O Hf Hf Hf Hf O Hf O O Hf O Hf Hf Hf Hf O Hf O O O Hf O O Hf Hf O O O O O O O O O O O Hf Hf O O O O O Hf O Hf Hf O Hf Hf O O O Hf O O O O O O O Hf O O O O O O O O Mg O O O Mg O Ta O O Mg Mg Mg O Ta Mg O O O", "tags": "0111001110100100101001000110011000001110001100011101000001111011111110112112122221121222211112211221122221221212112122212112111222211211111212111111111111111111111", "positions_angstrom": [[3.092, 1.121, 7.441], [9.98, 0.034, 12.355], [5.503, 6.047, 9.182], [8.716, 9.002, 10.439], [2.183, 6.984, 5.649], [3.866, 6.94, 7.69], [1.656, 2.063, 9.568], [9.943, 8.134, 9.776], [3.071, 0.29, 11.663], [9.058, 6.115, 8.359], [3.474, 9.877, 10.366], [5.565, 9.463, 7.282], [1.804, 0.98, 8.406], [0.113, 5.53, 10.164], [3.583, 2.873, 5.626], [0.832, 9.074, 6.288], [6.377, 0.362, 12.02], [8.568, 6.41, 6.848], [2.288, 10.063, 9.229], [7.041, 9.083, 7.844], [3.903, 4.361, 7.924], [8.294, 8.478, 11.889], [1.005, 6.893, 7.961], [4.42, 4.039, 6.409], [9.868, 6.897, 5.959], [5.514, 8.532, 12.886], [9.203, 4.952, 10.976], [9.535, 0.22, 5.28], [8.294, 2.97, 7.909], [1.734, 3.858, 11.471], [7.138, 1.499, 9.758], [8.001, 0.454, 5.812], [0.483, 0.132, 6.014], [3.167, 1.306, 5.835], [6.786, 10.088, 5.075], [8.024, 4.979, 6.226], [4.605, 7.5, 12.063], [4.936, 2.296, 11.157], [6.397, 5.56, 10.422], [7.524, 7.674, 7.09], [7.779, 2.079, 5.634], [0.487, 0.898, 7.461], [7.434, 8.964, 9.418], [9.875, 3.533, 14.8], [7.997, 10.326, 7.342], [5.934, 3.531, 6.616], [3.774, 6.914, 6.046], [7.732, 2.941, 9.445], [1.719, 5.411, 11.145], [8.826, 0.31, 13.482], [7.532, 3.424, 6.558], [4.896, 0.017, 9.818], [3.947, 5.738, 8.797], [5.308, 9.598, 5.685], [4.627, 8.132, 5.334], [0.841, 7.464, 6.437], [4.285, 0.281, 5.268], [9.097, 3.417, 10.323], [9.43, -0.049, 10.792], [0.363, 1.418, 12.476], [9.119, 4.713, 14.106], [4.343, 5.45, 5.581], [10.334, 6.775, 9.059], [5.824, 1.072, 10.666], [5.579, 6.212, 11.633], [1.219, 6.484, 12.144], [3.841, 8.327, 10.836], [2.856, 5.731, 9.995], [9.496, 4.706, 12.492], [1.712, 0.873, 5.203], [8.614, 7.122, 15.644], [6.641, 4.008, 9.961], [4.053, 2.714, 20.652], [9.037, 6.302, 18.463], [3.091, 2.358, 16.693], [9.254, 7.96, 22.607], [3.175, 6.263, 14.893], [10.55, 2.709, 22.235], [2.639, 7.962, 21.134], [5.302, 2.71, 22.237], [6.774, 9.71, 20.845], [6.606, 1.094, 16.587], [3.562, 6.79, 13.036], [9.303, 6.209, 20.649], [9.095, 9.687, 18.205], [9.253, 0.962, 22.607], [10.55, 6.209, 22.235], [10.552, 9.708, 22.236], [7.887, 0.96, 21.131], [8.99, 2.638, 18.454], [2.668, 7.996, 18.985], [1.611, 0.81, 17.114], [0.197, 2.015, 17.797], [9.302, 9.708, 20.65], [4.004, 7.962, 22.61], [6.527, 4.339, 16.038], [9.569, 6.28, 14.559], [4.004, 4.466, 22.611], [2.638, 4.463, 21.135], [4.142, 6.089, 18.512], [2.996, 4.439, 19.08], [1.195, 4.46, 22.657], [4.004, 0.963, 22.61], [9.254, 4.461, 22.608], [1.525, 6.212, 20.846], [9.56, 7.884, 16.747], [9.304, 2.71, 20.649], [6.447, 7.959, 22.655], [3.402, 2.162, 13.505], [6.776, 2.709, 20.846], [6.012, -0.001, 14.743], [5.302, 9.709, 22.236], [1.372, 7.733, 17.21], [0.425, 6.283, 18.182], [6.446, 0.959, 22.658], [7.875, 6.01, 16.635], [1.525, 2.71, 20.848], [1.525, 9.712, 20.847], [7.888, 4.46, 21.132], [8.226, 0.906, 19.028], [2.637, 0.961, 21.135], [7.235, 9.422, 13.345], [0.57, 9.655, 17.854], [7.887, 7.96, 21.132], [4.171, 9.385, 18.619], [2.949, 6.387, 16.971], [4.751, 4.808, 15.035], [4.053, 9.711, 20.651], [5.301, 6.209, 22.235], [6.774, 6.209, 20.844], [4.054, 6.212, 20.651], [7.781, 2.858, 16.824], [5.233, 7.761, 18.636], [1.196, 7.96, 22.659], [8.333, 0.045, 16.622], [2.964, 0.939, 18.898], [4.069, 2.754, 18.537], [5.27, 4.564, 17.755], [8.335, 4.485, 18.987], [1.196, 0.959, 22.659], [2.288, 4.432, 14.784], [6.446, 4.458, 22.657], [1.554, 7.509, 15.186], [1.113, 0.83, 15.236], [8.203, 8.044, 18.995], [10.028, 1.692, 14.507], [7.522, 4.657, 14.323], [5.693, 1.759, 18.255], [7.734, 8.127, 14.797], [0.348, 2.522, 10.887], [5.461, 9.971, 17.135], [3.635, 3.188, 15.026], [3.014, 9.486, 16.822], [7.982, 5.94, 10.687], [4.688, 0.683, 13.067], [0.521, 7.569, 13.518], [3.049, 2.345, 11.284], [5.562, 2.539, 15.496], [4.552, 9.32, 15.495], [1.904, 0.279, 13.418], [0.488, 9.39, 12.852], [4.751, 7.528, 15.444], [3.468, 9.986, 14.183]]}, "run_times": ["melt and quench of 2 cells with the learned potential PET-MAD, 64 runs (163 atoms): 2,509 to 5,820 s each on 4 vCPUs (AMD EPYC, Intel Xeon).", "r²SCAN relaxation, 128 runs (163 atoms): 96 to 949 s each on 16 vCPUs (AMD EPYC, Intel Xeon).", "HSE06 single point, 4 runs (163 atoms): 372 to 1,101 s each on 16 vCPUs (AMD EPYC, Intel Xeon)."]}